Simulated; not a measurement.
{"formula": "VMo2Cr", "space_group": "Fm-3m", "property": "plasma frequency and Fermi velocity", "method": {"name": "r²SCAN", "program": "The DFT code and BoltzTraP2 26.3.1", "known_error": "In our tests on 28 metals, its plasma frequencies missed the measured ones by 13% in the median and were mostly too high, most of all in the magnets Fe and FeSn, at 1.7 and 2.6 times the measured."}, "notes": ["BoltzTraP2 interpolated the bands from 328 irreducible k-points. The sums over the Fermi surface are at 300 K, without spin–orbit coupling. The plasma frequency is Drude's, unscreened. All electrons are taken to have one mean free path λ, which isn't calculated. Correlations that make electrons heavier are left out.", "The remaining notes are on the crystal's structure and ground state.", "r²SCAN puts the magnetic metals Cr, Fe and Co too low in energy beside many of their compounds, so one that has been made can seem unstable, most of all where that element is among its competing phases."], "values": {"plasma_frequency_eV": 6.88, "rms_fermi_velocity_1e5_m_per_s": 6.52, "resistivity_times_mean_free_path_1e-16_ohm_m2": 7.54}, "structure": {"cell": {"a": 6.059}, "sites": [["V", "4a", 0, 0, 0], ["Mo", "8c", 0.25, 0.25, 0.25], ["Cr", "4b", 0.5, 0.5, 0.5]], "relaxed_in": "r²SCAN", "starting_structure": "a calculated one from the Alexandria database"}, "ground_state": {"method": "r²SCAN", "program": "dft", "energy_above_hull_meV_per_atom": 112, "magnetic_order": "none"}, "notes_on_the_results": {"notes": ["On their own k-mesh, these sums have 0.59 states per eV and atom at the Fermi level."]}, "run_times": {"this_property": ["r²SCAN single point with band energies, 5 runs (4 atoms, 9×9×9 k-mesh): from 5 s (bands at 56 k-points) to 12 s (bands at 320 k-points) on 4 vCPUs (Intel Xeon), summing to 42 s.", "BoltzTraP2, band interpolation and Boltzmann transport, 3 runs (4 atoms, 5 bands): from 18 s (56 irreducible k-points) to 21 s (328 irreducible k-points) on 4 vCPUs (AMD EPYC), summing to 60 s.", "Together these used 6.8 vCPU-minutes."]}}